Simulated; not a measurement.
{"formula": "HfCuAu2", "space_group": "Pmmn", "property": "orbital make-up of the electronic states", "method": {"name": "r²SCAN, with Löwdin's projections of the states", "program": "our DFT code", "known_error": "In our tests on 61 crystals, our DFT code and VASP agreed within 0.05 eV on a centre and 1 point on a share nine times in ten, but another choice of orbitals often changes a share by 10 to 60% of itself, and typically moves a centre by 0.1 eV, or by 0.3 for an early metal's d and 0.7 for a metal's p."}, "notes": ["Our DFT code projects the states on free atoms' orbitals, made orthogonal by Löwdin's method, and our own script averages over energy, so counts and shares are approximate.", "A shell's centre is the mean energy of the middle 80% of its filled states, over all its element's atoms, and its marks are the means around their 10% and 90% points. Its count includes its share of the bonds, so a formally empty shell has one too.", "Energies are from the Fermi level, and states are counted down to −12 eV, or −17 for Hf 5d. A shell may have gaps between its marks, so its centre is a mean and needn't be a level. Weight in a distant band can pull a mark far out, and the centre too.", "Densities of states are of both spins, and are converged to about 5%, except beside narrow peaks and in dips. Those at the Fermi level are averaged over about 0.1 eV, so beside a steep edge they take in its tail.", "The rest of the states lies in shells that aren't named, such as most elements' outer s, or in no orbital, as between the atoms. Most metals' empty p shells aren't projected on, so their neighbours' counts and shares take in part of that weight.", "These states are calculated without spin–orbit coupling, which would split Au 5d and Hf 5d."], "structure": {"origin_choice": 2, "cell": {"a": 4.698, "b": 6.001, "c": 4.753}, "sites": [["Hf", "2a", 0.25, 0.25, 0.1632], ["Cu", "2b", 0.25, 0.75, 0.1772], ["Au", "4e", 0.25, 0.5065, 0.6777]], "relaxed_in": "r²SCAN", "starting_structure": "a calculated one from the Open Quantum Materials Database"}, "values": {"filled_shells": {"Hf 5d": {"electrons_per_atom": 3.2, "centre_eV": -3.21, "lower_mark_eV": -6.8, "upper_mark_eV": -0.4}, "Cu 3d": {"electrons_per_atom": 9.7, "centre_eV": -3.01, "lower_mark_eV": -4.4, "upper_mark_eV": -2.4}, "Au 5d": {"electrons_per_atom": 9.5, "centre_eV": -5.45, "lower_mark_eV": -6.8, "upper_mark_eV": -3.5}}, "states_at_the_fermi_level_per_eV_per_atom": 0.4, "mean_states_per_eV_per_atom_in_ranges_from_the_fermi_level": {"−1.5 to 0 eV": 0.41, "−0.3 to 0 eV": 0.36, "0 to 0.3 eV": 0.39, "0 to 1.5 eV": 0.4}, "shares_at_the_fermi_level_percent": {"Hf 5d": 55, "Au 5d": 11, "Cu 3d": 5, "the rest": 29}, "states_at_the_fermi_level_per_eV_per_atom_of_its_element": {"Hf 5d": 0.87, "Cu 3d": 0.075, "Au 5d": 0.089}}, "ground_state": {"method": "r²SCAN", "program": "our DFT code", "energy_above_hull_meV_per_atom": 42, "magnetic_order": "none"}, "notes_on_the_results": {"notes": ["Within 1.5 eV of the Fermi level the density of states, per eV and atom and averaged over about 0.1 eV, is highest (0.55) at +1.25 eV. Within 1.5 eV of the Fermi level it is lowest (0.29) at +0.80 eV."]}, "run_times": {"this_property": ["Our DFT code, r²SCAN single point with density of states (8 atoms, 384 k-points, 2,156-point k-mesh for the density of states): 32 s on 16 vCPUs (AMD EPYC)."]}}